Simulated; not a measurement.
{"material": "amorphous ZrO₂", "defect": "interstitial Mg", "method": "These results are calculated by density functional theory, in the hybrid HSE06 unless a key names another functional. The film is modelled by 6 periodic cells, with no surface, which were chosen from 12 for a low energy and a wide gap. First the learned potential PET-MAD-S 1.6 quenched them from the melt at about 70 K/ps, with springs to keep hot anions from pairing. r²SCAN then aged each by keeping whichever of over 100 local disturbances lowered it, and r²SCAN+rVV10 relaxed it to zero stress. Plain r²SCAN then relaxed its atoms once more. Each site is a random hollow of a cell. The film only relaxes about the defect, and isn't melted or annealed with it, so an impurity that was there during growth may be bonded otherwise. The search can move the defect by a bond or more, and to another place at each charge. Our plane-wave PAW DFT code relaxed each charge at fixed volume and spin, first in r²SCAN (500 eV) from distorted starts and from the neighbouring charges' structures, and then in HSE06 (450 eV) from the best of those, at Γ. Spin–orbit coupling and zero-point motion are left out. Charged cells have Kumagai and Oba's correction, and vertical levels that of Gake et al., both in our own code, with the film's dielectric constants from perturbation theory in r²SCAN, at Γ in one to three of its cells.", "known_error": "In our tests, mostly on vacancies, H and main-group guests in oxides and nitrides, a site's thermodynamic level in HSE06 moved by 0.05 eV in VASP at the same structures (root mean square), by 0.2 in a cell four times as large, and by 0.2 with 60% more starts, which moved a mean of six sites by 0.1. Most hardly moved, and a few by 1 eV or more. Those starts moved HSE06's vertical levels by 0.4 eV, and formation energies in both HSE06 and r²SCAN by 0.2, apart from two sites in Si₃N₄. Where we compared them, HSE06's gaps of such cells lay from about 1.5 eV under measured ones (SiO₂ and AlN) to about 1 over (Nb₂O₅), so whether a level near an edge is in a real film's gap isn't settled.", "check_against_measurements": "In HSE06, eleven vertical levels in amorphous oxides were 0.9 eV from measured absorption, photoemission and detrapping energies (root mean square), which misses our bar of 0.6, though an absorption also has the attraction that these leave out. The error in a change was 1.2 eV, against 2.1 for predicting none. HSE06's thermodynamic levels in two silicate glasses failed against redox potentials in melts: under 80% of pairs were in order, and changes were worse than predicting none. A melt compensates each charge and these cells don't, and the errors follow the defect's charge, by about 1 eV for each unit.", "definitions": "A level is the Fermi level at which two relaxed charges are equal in energy, whatever barrier lies between them. A vertical level keeps the atoms of its first charge, and has no attraction between electron and hole. Each method's edges are its own highest filled and lowest empty levels of the same cell with nothing added. They can be tail states, and they and the film's own traps can lie on the miscoordinated atoms that a fast quench leaves. U is the level at which a charge gains an electron less that at which it loses one. It is given only at sites where every carrier is on or beside the defect, and the spin on the Mg changes in both steps with no bond between anions made or broken, so its mean needn't be the difference of the mean levels. A carrier counts as spread if under about half of it lies in a sphere of 15 atoms' volume. So small a cell can't hold a shallow, hydrogen-like state. A state with no unpaired electron is spin-restricted. Each method has its own state of each charge, which is the lowest that it found, except that one with a spread carrier has to be 0.7 eV lower to count, and one with a carrier trapped elsewhere 0.5 eV. Charges that weren't tried can be lower, as the film itself can trap further carriers. A bond is any contact within 0.45 Å of the covalent radii's sum that no third atom bridges at over 80°. Formation energies have the Fermi level at the method's own valence edge, and exchange atoms with hcp Mg. They leave out what the glass itself gained, where undoing the defect shows a gain. If the Mg held all the change, its formal valence would be the charge. An atom's spin or share is that in its Voronoi cell.", "charges_tried": ["+2", "+1", "0"], "site": "3 of 6", "place_angstrom": [7.59, 6.68, 5.69], "the_host_cells_atoms_by_number_of_bonds_in_r2scan": {"O": {"2": 2, "3": 44, "4": 26}, "Zr": {"5": 1, "6": 14, "7": 17, "8": 4}}, "structure_before_relaxing_made_from_the_r2scan_host": {"lattice_angstrom": [[10.934, -0.122, 0.162], [-0.114, 11.28, 0.072], [0.161, 0.07, 10.862]], "positions_angstrom": {"O1": [3.13, 9.31, 3.2], "O2": [2.6, 5.38, 9.8], "O3": [5.47, 4.79, 5.38], "O4": [10.8, 6.61, 10.31], "O5": [4.55, 7.03, 3.26], "O6": [2.62, 10.76, 8.12], "O7": [4.6, 0.75, 9.43], "O8": [3.43, 4.46, 2.07], "O9": [6.38, 7.21, 7.99], "O10": [10.29, 1.44, 11.53], "O11": [7.09, 6.42, 3.68], "O12": [6.81, 1.28, 4.74], "O13": [9.45, -0.11, 6.65], "O14": [0.7, 9.49, 3.93], "O15": [7.52, 9.7, 7.96], "O16": [8.4, 7.69, 9.93], "O17": [2.09, 2.19, 8.44], "O18": [2.09, 0.56, 2.9], "O19": [9.95, 2.79, 7.47], "O20": [8.09, 10.7, 4.19], "O21": [4.83, 9.09, 8.9], "O22": [7.8, 10.85, 10.19], "O23": [1.36, 7.56, 6.01], "O24": [4.35, 2.72, 0.36], "O25": [3.5, 4.63, 7.32], "O26": [9.49, 7.07, 3.08], "O27": [10.01, 9.75, 10.71], "O28": [7.24, 2.45, 10.12], "O29": [2.85, 8.97, 0.73], "O30": [9.56, 6.37, 6.43], "O31": [8.59, 5.69, 1.14], "O32": [11.3, 3.45, 9.98], "O33": [6.01, 9.33, 2.89], "O34": [0.92, 5.54, 1.14], "O35": [10.4, 11.09, 2.65], "O36": [4.42, 11.37, 4.52], "O37": [10.81, 5.21, 4.39], "O38": [1.76, 3.09, 3.58], "O39": [4.76, 0.81, 1.92], "O40": [8.69, 3.93, 5.16], "O41": [4.44, 7.04, 6.27], "O42": [0.84, 10.7, 6.16], "O43": [-0.87, 3.77, 2.12], "O44": [10.79, 1.36, 4.8], "O45": [3.03, 5.32, 4.55], "O46": [4.48, 3.01, 3.83], "O47": [6.97, 3.86, 3.37], "O48": [7.43, 1.69, 7.17], "O49": [7.08, 4.29, 7.31], "O50": [3.61, 6.7, 0.73], "O51": [1.58, 7.08, 3.39], "O52": [0.49, 8.33, 1.2], "O53": [8.52, -2.15, 1.88], "O54": [2.6, 1.38, 5.91], "O55": [9.32, 8.7, 5.12], "O56": [7.27, 0.68, 1.59], "O57": [3.28, 9.25, 5.98], "O58": [-0.09, 0.63, 8.6], "O59": [2.0, -0.06, 10.96], "O60": [5.85, 5.12, 1.22], "O61": [8.75, 4.98, 9.45], "O62": [4.89, 2.57, 6.55], "O63": [2.16, 8.43, 9.18], "O64": [5.61, 5.13, 9.49], "O65": [1.75, 2.48, 11.95], "O66": [5.15, 10.12, 0.27], "O67": [11.18, 5.35, 8.0], "O68": [6.61, 9.12, 5.47], "O69": [5.36, 10.92, 7.0], "O70": [6.27, 7.72, 11.27], "O71": [10.48, 8.63, 8.12], "O72": [1.26, 3.57, 6.27], "Zr73": [6.75, 3.14, 5.47], "Zr74": [9.7, 6.71, 8.46], "Zr75": [10.09, 10.6, 4.74], "Zr76": [8.11, 3.04, 8.47], "Zr77": [9.52, 7.8, 0.93], "Zr78": [0.22, 1.96, 2.57], "Zr79": [1.01, 1.56, 10.16], "Zr80": [1.61, 5.07, 3.0], "Zr81": [6.15, 0.06, 3.25], "Zr82": [8.96, -0.27, 1.03], "Zr83": [0.53, 1.47, 6.7], "Zr84": [10.26, 4.59, 0.39], "Zr85": [1.49, 9.95, 1.99], "Zr86": [1.77, 4.26, 8.33], "Zr87": [3.31, 3.48, 5.48], "Zr88": [4.24, 4.82, 10.97], "Zr89": [5.41, 5.53, 7.36], "Zr90": [6.99, 5.89, -0.26], "Zr91": [7.69, 8.39, 3.82], "Zr92": [8.64, 5.02, 3.35], "Zr93": [4.13, 0.97, 7.46], "Zr94": [3.44, 10.21, 9.93], "Zr95": [5.26, 5.06, 3.3], "Zr96": [5.36, 8.72, 6.94], "Zr97": [4.59, 8.38, 1.72], "Zr98": [3.38, 2.28, 2.22], "Zr99": [1.96, 7.23, 10.82], "Zr100": [10.34, 4.45, 6.24], "Zr101": [7.32, 11.15, 6.26], "Zr102": [2.62, 10.86, 4.73], "Zr103": [10.79, 7.36, 4.73], "Zr104": [9.37, 10.25, 8.75], "Zr105": [3.12, 7.51, 4.69], "Zr106": [1.57, 9.12, 7.35], "Zr107": [6.62, 9.15, 9.83], "Zr108": [5.93, 1.19, 10.98], "Mg109": [7.59, 6.68, 5.69]}}, "gap_in_hse06_ev": 5.15, "gap_in_r2scan_ev": 3.99, "levels": [{"charges": "+2/+1", "above_valence_edge_in_hse06_ev": 4.38, "below_conduction_edge_in_hse06_ev": 0.76, "above_valence_edge_in_r2scan_ev": 3.5, "notes_on_hse06": ["Here a carrier lies mainly on the film's atoms beyond the defect's first neighbours at charge +1, in a trap that the film has anyway or that the defect made."]}, {"charges": "+1/0", "above_valence_edge_in_hse06_ev": 4.43, "below_conduction_edge_in_hse06_ev": 0.72, "above_valence_edge_in_r2scan_ev": 3.66, "notes_on_hse06": ["Here a carrier lies mainly on the film's atoms beyond the defect's first neighbours at charge +1 and 0, in a trap that the film has anyway or that the defect made."]}], "states_in_hse06": [{"charge": "+2", "unpaired_electrons": 0, "lowest_of_the_charges_tried_at_fermi_levels": "below 4.38 eV", "formation_energy_in_r2scan_ev": -7.55, "correction_included_in_hse06_ev": 0.53, "bonds_of_the_added_Mg": "O at 1.94, O at 1.96, O at 2.06, O at 2.06, O at 2.17 Å", "other_minima": [{"uncorrected_energy_over_this_in_hse06_ev": 0.22, "unpaired_electrons": 0}], "unpaired_electrons_tried_in_either_method": [0], "starts": {"HSE06": 2, "r²SCAN": 9}, "largest_force_ev_per_angstrom": 0.019, "relaxed_positions_of_atoms_that_moved_over_0.15_angstrom": {"O9": [6.46, 7.17, 7.55], "O11": [7.55, 6.65, 4.34], "O21": [4.94, 8.97, 8.91], "O23": [1.28, 7.62, 5.87], "O26": [9.51, 7.29, 2.9], "O30": [9.24, 6.22, 6.78], "O31": [8.58, 5.59, 1.29], "O35": [10.25, 11.19, 2.7], "O37": [10.72, 5.41, 4.46], "O41": [4.23, 7.02, 6.38], "O43": [-0.66, 3.85, 2.27], "O47": [6.93, 4.09, 3.46], "O53": [8.44, -2.03, 1.73], "O64": [5.66, 5.31, 9.52], "O68": [6.67, 9.01, 5.55], "Zr74": [9.77, 6.67, 8.65], "Zr77": [9.59, 7.95, 0.88], "Zr90": [7.03, 5.86, -0.09], "Zr91": [7.73, 8.61, 3.68], "Zr92": [8.63, 5.16, 3.47], "Zr95": [5.05, 4.97, 3.29], "Zr96": [5.22, 8.76, 6.9], "Zr103": [10.91, 7.53, 4.45], "Mg109": [7.86, 7.46, 6.21]}}, {"charge": "+1", "unpaired_electrons": 1, "carriers": "some trapped elsewhere in the film", "lowest_of_the_charges_tried_at_fermi_levels": "above 4.38 eV and below 4.43 eV", "formation_energy_in_r2scan_ev": -4.05, "correction_included_in_hse06_ev": 0.22, "bonds_of_the_added_Mg": "O at 1.99, O at 2.01, O at 2.04, O at 2.06, O at 2.06 Å", "atoms_with_most_spin": [{"atom": "Zr100", "spin": 0.32, "from_the_added_atom_angstrom": 4.2, "bonds": "O at 2.05, O at 2.10, O at 2.12, O at 2.13, O at 2.17, O at 2.21 Å"}, {"atom": "Zr74", "spin": 0.25, "from_the_added_atom_angstrom": 3.0, "bonds": "O at 2.01, O at 2.09, O at 2.12, O at 2.17, O at 2.24, O at 2.25 Å"}], "other_minima": [{"uncorrected_energy_over_this_in_hse06_ev": 0.22, "unpaired_electrons": 1}], "unpaired_electrons_tried_in_either_method": [1], "starts": {"HSE06": 2, "r²SCAN": 11}, "largest_force_ev_per_angstrom": 0.017, "relaxed_positions_of_atoms_that_moved_over_0.15_angstrom": {"O9": [6.53, 7.21, 7.57], "O15": [7.67, 9.56, 7.95], "O21": [4.94, 8.98, 8.89], "O26": [9.47, 7.22, 3.06], "O30": [9.51, 6.55, 6.49], "O41": [4.28, 7.05, 6.37], "O61": [8.79, 4.89, 9.68], "O64": [5.65, 5.35, 9.53], "O68": [6.67, 8.99, 5.53], "Zr74": [9.76, 6.5, 8.6], "Zr90": [7.04, 5.86, -0.1], "Zr91": [7.66, 8.47, 3.69], "Zr96": [5.21, 8.78, 6.88], "Mg109": [8.08, 8.03, 6.64]}}, {"charge": "0", "unpaired_electrons": 0, "carriers": "some trapped elsewhere in the film", "lowest_of_the_charges_tried_at_fermi_levels": "above 4.43 eV", "formation_energy_in_r2scan_ev": -0.39, "bonds_of_the_added_Mg": "O at 1.99, O at 2.00, O at 2.05, O at 2.06, O at 2.06 Å", "trapped_pairs": [{"what": "a pair of electrons", "mainly_on": [{"atom": "Zr100", "share": 0.26, "from_the_added_atom_angstrom": 4.2, "bonds": "O at 2.06, O at 2.10, O at 2.14, O at 2.17, O at 2.21, O at 2.22 Å"}, {"atom": "Zr74", "share": 0.25, "from_the_added_atom_angstrom": 3.0, "bonds": "O at 2.01, O at 2.14, O at 2.14, O at 2.18, O at 2.29, O at 2.40 Å"}, {"atom": "Zr76", "share": 0.13, "from_the_added_atom_angstrom": 5.2, "bonds": "O at 1.98, O at 2.04, O at 2.08, O at 2.08, O at 2.21 Å"}]}], "other_minima": [{"uncorrected_energy_over_this_in_hse06_ev": 0.36, "unpaired_electrons": 2}], "unpaired_electrons_tried_in_either_method": [0, 2], "starts": {"HSE06": 2, "r²SCAN": 31}, "largest_force_ev_per_angstrom": 0.015, "relaxed_positions_of_atoms_that_moved_over_0.15_angstrom": {"O9": [6.54, 7.21, 7.55], "O11": [7.14, 6.51, 3.81], "O15": [7.66, 9.57, 7.95], "O21": [4.94, 8.97, 8.89], "O26": [9.46, 7.26, 3.07], "O30": [9.54, 6.58, 6.45], "O31": [8.65, 5.7, 1.31], "O37": [10.69, 5.31, 4.4], "O40": [8.62, 4.01, 5.27], "O41": [4.27, 7.06, 6.37], "O49": [6.92, 4.27, 7.38], "O53": [8.44, -2.11, 1.75], "O61": [8.76, 4.84, 9.79], "O64": [5.64, 5.39, 9.54], "O67": [11.38, 5.44, 7.97], "Zr74": [9.71, 6.38, 8.57], "Zr76": [8.23, 3.2, 8.41], "Zr90": [7.03, 5.85, -0.06], "Zr91": [7.67, 8.49, 3.69], "Zr96": [5.22, 8.8, 6.88], "Mg109": [8.11, 8.05, 6.65]}}]}